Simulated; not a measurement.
{"formula": "RbKTeF6", "space_group": "P3", "property": "effective masses", "method": {"name": "r²SCAN without spin–orbit coupling or phonons, as the bare bands' conductivity masses, averaged over each edge's carriers at 300 K", "program": "The DFT code and BoltzTraP2 26.3.1"}, "notes": ["A carrier's mass is the harmonic mean over directions.", "The distance to the next band is the least at one k-point, among the states within 0.1 eV of the edge.", "Spin–orbit coupling on its heavy atoms can change the masses markedly.", "Coordinates of k are in the reciprocal axes of the conventional cell.", "The remaining notes are on the crystal's structure and ground state.", "The gap of a halide in r²SCAN is typically 25 to 35% too narrow, by our tests.", "With spin–orbit coupling a gap in r²SCAN is usually too narrow, so it needn't be nearer the real one than the gap without."], "caution": "Some of these results are doubtful; see the notes after them.", "structure": {"cell": {"a": 6.452, "c": 4.193}, "sites": [["Rb", "1a", 0, 0, 0], ["K", "1b", "1/3", "2/3", 0.3751], ["Te", "1c", "2/3", "1/3", 0.7498], ["F", "3d", 0.0297, 0.4316, 0.8722], ["F", "3d", 0.4068, 0.2617, 0.4434]], "relaxed_in": "r²SCAN", "starting_structure": "a calculated one from the Alexandria database"}, "values": {"electron_mass_mₑ": 3.1, "electron_masses_by_direction_mₑ": {"in the ab plane": 5.7, "along c": 1.6}, "electron_density_of_states_mass_mₑ": 6.6, "effective_density_of_conduction_states_at_300_K_per_cm3": 4.3e+20, "conduction_bottom_at": "M", "distance_to_the_next_conduction_band_eV": 0.23, "hole_mass_mₑ": 9.9, "hole_masses_by_direction_mₑ": {"in the ab plane": 8.9, "along c": 13}, "hole_density_of_states_mass_mₑ": 13, "effective_density_of_valence_states_at_300_K_per_cm3": 1.2e+21, "valence_top_at": "near k = (0.67, −0.33, 0.46)", "distance_to_the_next_valence_band_eV": 1.77}, "ground_state": {"method": "r²SCAN", "program": "dft", "energy_above_hull_meV_per_atom": 11, "magnetic_order": "none"}, "notes_on_the_results": {"on_the_method": {"known_error": "We have no test on bands as narrow as its electrons' and holes', whose masses depend strongly on the functional, and whose real carriers often hop as small polarons."}}, "run_times": {"this_property": ["r²SCAN single point with band energies, 2 runs (9 atoms, 72 k-points): 7 s (bands at 1 k-point) and 22 s (bands at 74 k-points) on 4 vCPUs (Intel Xeon).", "r²SCAN single point with band energies, 4 runs (9 atoms, 72 k-points): from 14 s (bands at 268 k-points) to 44 s (bands at 320 k-points) on 16 vCPUs (Intel Xeon), summing to 1.8 min.", "BoltzTraP2, band interpolation and Boltzmann transport (9 atoms, 4 bands, 608 irreducible k-points): 8 s on 4 vCPUs (AMD EPYC).", "Together these used 32 vCPU-minutes."]}}